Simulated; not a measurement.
{"formula": "Ca2AgZn5", "space_group": "Cmcm", "property": "Bader charges", "method": {"name": "r²SCAN, with Bader's analysis of the density", "program": "our DFT code", "known_error": "In our tests on over 100 crystals, our DFT code's and VASP's mean charges of an element differed by 0.01 e in the median, and by about 0.3 e at most, in perchlorates, where our DFT code's match a calculation with all the electrons."}, "notes": ["Sites are numbered by element in the order of the structure's list, and are given only where an element's atoms differ by 0.05 e or more.", "A Bader charge is not an oxidation state: in a salt it's usually smaller, and in an alloy it also counts how the atoms share the space.", "Our own script averages the atoms' charges, and gives any maximum of the density on a bond between two like atoms of a non-metal or metalloid to those atoms.", "Electrons between the atoms, as in an electride, count as an atom's unless the density has a maximum there."], "values": {"mean_charges_e": {"Ca": 1.39, "Ag": -0.99, "Zn": -0.36}, "charges_of_unlike_sites_e": {"Ca1": 1.42, "Ca2": 1.37, "Zn1": -0.19, "Zn2": -0.4, "Zn3": -0.4}, "mean_basin_volumes_Å3": {"Ca": 14.6, "Ag": 30.9, "Zn": 19.8}}, "structure": {"cell": {"a": 4.341, "b": 16.172, "c": 9.057}, "sites": [["Ca", "4a", 0, 0, 0], ["Ca", "4c", 0, 0.1996, 0.25], ["Ag", "4c", 0, 0.5568, 0.25], ["Zn", "4c", 0, 0.3956, 0.25], ["Zn", "8f", 0, 0.1842, 0.6114], ["Zn", "8f", 0, 0.3436, 0.518]], "relaxed_in": "r²SCAN", "starting_structure": "a calculated one from the Alexandria database"}, "ground_state": {"method": "r²SCAN", "program": "our DFT code", "energy_above_hull_meV_per_atom": 23, "magnetic_order": "none"}, "run_times": {"this_property": ["Our DFT code, r²SCAN single point with Bader charges (16 atoms, 270 k-points): 20 s on 16 vCPUs (AMD EPYC)."]}}